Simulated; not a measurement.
{"formula": "C14H17ClN2", "space_group": "P-1", "property": "spin–orbit splittings at the band edges", "method": {"name": "r²SCAN with spin–orbit coupling", "program": "dft", "known_error": "In our tests on 11 semiconductors with no atom heavier than tellurium, r²SCAN's split-off energies were typically 5% under the measured ones (in Carrier and Wei, arXiv:cond-mat/0403409), while its gaps are usually too narrow, and its spin splittings have had only one test against measurement (Sakano et al., arXiv:1205.3005)."}, "notes": ["The bands, and so the gap, were made self-consistent with spin–orbit coupling, with no atom moved.", "The crystal has an inversion, which with time reversal keeps every level twofold, so no band's spins are split.", "Coordinates of k are in the reciprocal axes of the conventional cell.", "The remaining notes are on the crystal's structure and ground state.", "In a crystal of molecules, the gap in r²SCAN+rVV10 was typically 35 to 45% narrower than by G₀W₀ in our tests."], "structure": {"cell": {"a": 5.611, "b": 9.736, "c": 11.636, "alpha": 77.73, "beta": 78.07, "gamma": 83.34}, "sites": [["C", "2i", 0.0386, 0.3478, 0.3783], ["C", "2i", 0.0496, 0.1483, 0.1024], ["C", "2i", 0.0522, 0.2156, 0.3479], ["C", "2i", 0.0597, 0.1762, 0.9694], ["C", "2i", 0.0781, 0.2225, 0.7224], ["C", "2i", 0.1419, 0.8699, 0.6041], ["C", "2i", 0.1325, 0.7359, 0.2028], ["C", "2i", 0.1409, 0.7588, 0.0797], ["C", "2i", 0.1669, 0.6054, 0.5467], ["C", "2i", 0.2707, 0.1354, 0.8936], ["C", "2i", 0.2797, 0.1586, 0.7711], ["C", "2i", 0.2689, 0.17, 0.2602], ["C", "2i", 0.3458, 0.8235, 0.5278], ["C", "2i", 0.359, 0.6908, 0.4992], ["H", "2i", 0.0367, 0.4029, 0.1367], ["H", "2i", 0.0782, 0.0351, 0.1363], ["H", "2i", 0.0843, 0.2403, 0.6265], ["H", "2i", 0.1307, 0.8151, 0.852], ["H", "2i", 0.1313, 0.9734, 0.6266], ["H", "2i", 0.1902, 0.4144, 0.3423], ["H", "2i", 0.1774, 0.5019, 0.5251], ["H", "2i", 0.2411, 0.3953, 0.008], ["H", "2i", 0.2908, 0.6847, 0.2389], ["H", "2i", 0.3054, 0.7267, 0.0211], ["H", "2i", 0.2989, 0.0553, 0.2764], ["H", "2i", 0.3475, 0.4076, 0.1283], ["H", "2i", 0.4289, 0.0864, 0.9309], ["H", "2i", 0.4455, 0.1278, 0.7131], ["H", "2i", 0.4336, 0.2136, 0.2692], ["H", "2i", 0.4965, 0.8902, 0.4912], ["H", "2i", 0.5165, 0.6544, 0.439], ["N", "2i", 0.2115, 0.3634, 0.1011], ["N", "2i", 0.2486, 0.2116, 0.1325], ["Cl", "2i", 0.3485, 0.5209, 0.8362]], "relaxed_in": "r²SCAN+rVV10", "starting_structure": "a measured one from the Crystallography Open Database"}, "values": {"r²SCAN_gap_without_the_coupling_eV": 4.09, "r²SCAN_gap_with_the_coupling_eV": 4.09, "valence_top_at": "zone-boundary point k = (0.5, 0.5, 0)", "conduction_bottom_at": "Γ", "valence_spin_splitting_meV": 0, "valence_spin_splitting_coefficient_α_eV_Å": 0, "conduction_spin_splitting_meV": 0, "conduction_spin_splitting_coefficient_α_eV_Å": 0}, "ground_state": {"method": "r²SCAN+rVV10", "program": "dft", "energy_above_hull_meV_per_atom": 177, "magnetic_order": "none"}, "notes_on_the_results": {"notes": ["Without the coupling, neither edge is a threefold level that lies clear of the other bands, so no split-off energy is given."]}, "run_times": {"this_property": ["r²SCAN single point, 2 runs (68 atoms): 10 s (16 k-points) and 11 s (72 k-points) on 16 vCPUs.", "r²SCAN single point with band energies, 2 runs (68 atoms, 16 k-points): 8 s (bands at 29 k-points) and 48 s (bands at 80 k-points) on 16 vCPUs.", "r²SCAN+SOC single point with band energies (68 atoms, 16 k-points, with a search for the band edges over many further k-points): 17 s on 16 vCPUs (AMD EPYC).", "Together these used 25 vCPU-minutes."]}}